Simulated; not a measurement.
{"formula": "CaAu6Zn6", "space_group": "P6/mmm", "property": "orbital make-up of the electronic states", "method": {"name": "r²SCAN, with Löwdin's projections of the states", "program": "our DFT code", "known_error": "In our tests on 61 crystals, our DFT code and VASP agreed within 0.05 eV on a centre and 1 point on a share nine times in ten, but another choice of orbitals often changes a share by 10 to 60% of itself, and typically moves a centre by 0.1 eV, or by 0.3 for an early metal's d and 0.7 for a metal's p."}, "notes": ["Our DFT code projects the states on free atoms' orbitals, made orthogonal by Löwdin's method, and our own script averages over energy, so counts and shares are approximate.", "A shell's centre is the mean energy of the middle 80% of its filled states, over all its element's atoms, and its marks are the means around their 10% and 90% points. Its count includes its share of the bonds, so a formally empty shell has one too.", "In our tests against measurement (in arXiv:1505.05245 and arXiv:2007.11150), r²SCAN put the d states of Zn and Cd 1.6 to 3.2 eV too high.", "Energies are from the Fermi level, and states are counted down to −12 eV, or −17 for Zn 3d. A shell may have gaps between its marks, so its centre is a mean and needn't be a level. Weight in a distant band can pull a mark far out, and the centre too.", "Densities of states are of both spins, and are converged to about 5%, except beside narrow peaks and in dips. Those at the Fermi level are averaged over about 0.1 eV, so beside a steep edge they take in its tail.", "The empty d shell of Ca is projected on for the shares, and not for the counts.", "The d shell of Ca is wide enough to take in part of the neighbours' states, so its weight at the Fermi level can be too high.", "These states are calculated without spin–orbit coupling, which would split Au 5d."], "caution": "Some of these results are doubtful; see the notes after them.", "values": {"filled_shells": {"Au 5d": {"electrons_per_atom": 9.8, "centre_eV": -4.72, "lower_mark_eV": -6.4, "upper_mark_eV": -3.4}, "Zn 3d": {"electrons_per_atom": 10.0, "centre_eV": -7.73, "lower_mark_eV": -8.2, "upper_mark_eV": -6.9}}, "states_at_the_fermi_level_per_eV_per_atom": 0.3, "mean_states_per_eV_per_atom_in_ranges_from_the_fermi_level": {"−1.5 to 0 eV": 0.28, "−0.3 to 0 eV": 0.37, "0 to 0.3 eV": 0.28, "0 to 1.5 eV": 0.24}, "shares_at_the_fermi_level_percent": {"Ca 3d": 11, "Au 5d": 8, "Zn 3d": 1, "the rest": 80}, "states_at_the_fermi_level_per_eV_per_atom_of_its_element": {"Ca 3d": 0.42, "Au 5d": 0.056, "Zn 3d": 0.007}}, "structure": {"cell": {"a": 5.319, "c": 8.885}, "sites": [["Ca", "1a", 0, 0, 0], ["Au", "2c", "1/3", "2/3", 0], ["Au", "2d", "1/3", "2/3", 0.5], ["Au", "2e", 0, 0, 0.3383], ["Zn", "6i", 0.5, 0, 0.2488]], "relaxed_in": "r²SCAN", "starting_structure": "a calculated one from the Alexandria database"}, "ground_state": {"method": "r²SCAN", "program": "our DFT code", "energy_above_hull_meV_per_atom": 0, "magnetic_order": "none"}, "notes_on_the_results": {"notes": ["Within 1.5 eV of the Fermi level the density of states, per eV and atom and averaged over about 0.1 eV, is highest (0.39) at −0.20 eV. Within 1.5 eV of the Fermi level it is lowest (0.14) at +0.60 eV.", "The rest of the states lies in shells that aren't named, such as most elements' outer s, or in no orbital, as between the atoms. At the Fermi level it is so large that the named shells are a poor description. Most metals' empty p shells aren't projected on, so their neighbours' counts and shares take in part of that weight."]}, "run_times": {"this_property": ["Our DFT code, r²SCAN single point with density of states, 2 runs (13 atoms, 256 k-points, 1,568-point k-mesh for the density of states): 23 to 31 s each on 16 vCPUs (Intel Xeon).", "Of these, the runs added for the analysis of the shells (methods run: r²SCAN) used 6.1 vCPU-minutes.", "Of these, the runs added for the analysis of the Fermi level (methods run: r²SCAN) used 8.3 vCPU-minutes.", "A calculation may also rest on runs that weren't added for it."]}}